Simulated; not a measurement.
{"formula": "KAg11V4O16", "space_group": "Pbca", "property": "a calculation that gave no result", "of": "relaxed structure and ground state", "method": {"name": "vdW-DF3-opt2", "program": "VASP 6.6.1", "in_general": "The crystal is relaxed with density functional theory in VASP, a plane-wave PAW code, using vdW-DF3-opt2, a nonlocal van der Waals functional, with spin. DFT starts from a learned potential's guess (PET-MAD or PET-OMat) where that lies near the starting structure, and from the starting structure too where the guess goes far. A few collinear magnetic orders are tried wherever a moment survives, and the relaxation keeps the starting symmetry unless such an order lowers it. All this is at 0 K, for perfectly ordered crystals, without zero-point energy, spin–orbit coupling or a Hubbard U. VASP gives the energies, forces and stresses, and our own optimiser moves the atoms and the cell, with the stress corrected for the finite cutoff."}, "notes": ["Its times may leave out other runs that it had begun."], "structure": {"relaxed_in": null, "starting_structure": "a measured one from the Crystallography Open Database", "before_relaxation": {"space_group": "Pbca", "cell": {"a": 10.545, "b": 16.533, "c": 10.629}, "sites": [["K", "4a", 0, 0, 0], ["Ag", "4b", 0, 0, 0.5], ["Ag", "8c", 0.0185, 0.133, 0.2771], ["Ag", "8c", 0.0263, 0.632, 0.7862], ["Ag", "8c", 0.2149, 0.6259, 0.9903], ["Ag", "8c", 0.2156, 0.1233, 0.4781], ["Ag", "8c", 0.2449, 0.2462, 0.7547], ["V", "8c", 0.0012, 0.2316, 0.9866], ["V", "8c", 0.2405, 0.001, 0.7363], ["O", "8c", 0.0813, 0.6674, 0.421], ["O", "8c", 0.0836, 0.0002, 0.6836], ["O", "8c", 0.0892, 0.2055, 0.5844], ["O", "8c", 0.104, 0.1804, 0.8909], ["O", "8c", 0.104, 0.7136, 0.1089], ["O", "8c", 0.185, 0.0844, 0.1836], ["O", "8c", 0.1846, 0.5846, 0.6779], ["O", "8c", 0.2436, 0.0029, 0.8977]]}}, "notes_on_the_results": {"notes": ["It was stopped before it finished."]}, "run_times": {"this_calculation": ["The learned potential PET-OMat, first guess at the structure, which DFT may not use (128 atoms): 26 s on 4 vCPUs (AMD EPYC).", "VASP, vdW-DF3-opt2 single point, 3 runs (128 atoms): from 1.8 h (4 k-points, spin-polarised, light settings) to 4.6 h (16 k-points) on 32 vCPUs (AMD EPYC), summing to 8.3 h.", "The learned potential PET-OMat, finite-difference Hessian to precondition DFT's relaxation, 3 runs (128 atoms): 41 to 54 s each on 4 vCPUs (AMD EPYC), summing to 2.4 min.", "VASP, vdW-DF3-opt2 relaxation, unfinished, 2 runs (128 atoms, 8 k-points): 10 h each on 32 vCPUs (AMD EPYC).", "VASP, vdW-DF3-opt2 relaxation (128 atoms, 4 k-points, 7 steps): 6.9 h on 32 vCPUs (AMD EPYC).", "Together these used 1127 vCPU-hours."]}}